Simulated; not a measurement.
{"formula": "RbVP2S7", "space_group": "C2", "property": "magnetic ground state among collinear orders", "method": {"name": "r²SCAN+rVV10", "program": "dft", "known_error": "On insulators without a U in our tests, it told rightly whether a magnet has a net moment or is an antiferromagnet in 124 of 135, missed measured ordered moments by 0.4 μB on average, and gave an order to 9 of 22 that really have none. Its competing phases and elements may have used one too. Put on one zero, their energies agreed within 0.13 meV per atom in nine of ten, but about one magnetic run in fifty ended in another state."}, "notes": ["The moments are spins alone, and a site's is that within a sphere whose radius is about 0.4 of its atom's shortest bond.", "Without a U, the gap in r²SCAN+rVV10 of a compound with moments on an open d shell can be several times too narrow."], "caution": "Some of these results are doubtful; see the notes after them.", "structure": {"cell": {"a": 8.589, "b": 9.572, "c": 6.431, "beta": 97.83}, "sites": [["Rb", "2a", 0, 0, 0], ["V", "2b", 0, 0.3837, 0.5], ["P", "4c", 0.198, 0.7398, 0.5851], ["S", "2b", 0, 0.875, 0.5], ["S", "4c", 0.1322, 0.5672, 0.7286], ["S", "4c", 0.1602, 0.3589, 0.2116], ["S", "4c", 0.1915, 0.221, 0.6732]], "relaxed_in": "r²SCAN+rVV10", "starting_structure": "a calculated one from the Materials Project"}, "values": {"magnetic_order": "antiferromagnetic", "kind_of_order_is_decided_in_this_method": true, "net_moment_μB_per_formula_unit": 0.0, "site_moments_μB": {"V": [1.69, -1.69]}, "list_of_orders": [{"order": "the ground state's order (spins opposed in 2/3 of the V–V pairs at 6.43 Å)", "energy_meV_per_magnetic_atom": -3.3}, {"order": "spins opposed in all of the V–V pairs at 6.43 Å", "energy_meV_per_magnetic_atom": -3.1}, {"order": "spins opposed in 1/3 of the V–V pairs at 6.43 Å", "energy_meV_per_magnetic_atom": -2.1}, {"order": "parallel spins", "energy_meV_per_magnetic_atom": 0}]}, "ground_state": {"method": "r²SCAN+rVV10", "program": "dft", "energy_above_hull_meV_per_atom": 0}, "notes_on_the_results": {"notes": ["By their coarse meshes of k-points, the list's energies can be several meV off.", "Spins are opposed in 2/3 of the V–V pairs at 6.43 Å and in none at 8.59 Å. The spins form alternating (010) layers, 4.8 Å apart.", "This is the lowest state found from seven collinear starts. The list's distances and energies, per V, are from rougher runs with fewer k-points, on the structure relaxed from parallel spins. With the full k-points, and relaxed only where that promised a gain, this state lies 3.3 meV per V below parallel spins. Relaxing this order promised next to no gain, so its structure is the one to which the parallel start relaxed. The list leaves out the state without moments, which lies at +1166."]}}